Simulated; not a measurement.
{"formula": "VOF3", "space_group": "P2_1/c", "property": "point defect", "of": {"defect": "F vacancy", "site": ["F", "4e", 0.4105, 0.6105, 0.8146]}, "method": {"name": "HSE06 supercell at one k-point, with the atoms held where r²SCAN+rVV10 left them after a search in PBEsol, and corrected for its size", "program": "VASP 6.6.1, with our DFT code for the band gap and the permittivities, and pydefect 0.10.1 for the correction", "known_error": "Seven anion vacancies' levels were 0.5 eV from measured ones on average."}, "notes": ["The remaining notes are on the crystal's structure and ground state.", "In our tests on thirteen oxides of pentavalent V, the gap in r²SCAN was from 13% narrower than the measured one to 30% wider, and more often wider."], "caution": "Some of these results are doubtful; see the notes after them.", "structure": {"cell": {"a": 5.483, "b": 4.991, "c": 9.255, "beta": 91.19}, "sites": [["V", "4e", 0.1746, 0.0836, 0.3758], ["O", "4e", 0.3029, 0.1664, 0.9406], ["F", "4e", 0.0478, 0.2066, 0.2102], ["F", "4e", 0.1537, 0.6365, 0.0458], ["F", "4e", 0.4105, 0.6105, 0.8146]], "relaxed_in": "r²SCAN+rVV10", "starting_structure": "a measured one from the Crystallography Open Database"}, "values": {"stable_charges": null, "transition_levels": null}, "ground_state": {"method": "r²SCAN+rVV10", "program": "our DFT code", "energy_above_hull_meV_per_atom": 0, "magnetic_order": "none"}, "notes_on_the_results": {"notes": ["Charges from +1 to −1 were calculated, in a supercell of 80 atoms whose images lie 10.7 Å apart. There, at one mean-value k-point, away from Γ, VASP relaxed seven defect structures with PBEsol, and then, with r²SCAN+rVV10, the best at each charge that the defect held. A relaxation stops, often at its first step in the second functional, once it is predicted to gain under 4 meV more in the first or 8 meV in the second, and that gain is counted. One that runs out of steps may have up to 50 meV left. The size correction (after Kumagai and Oba) uses a static permittivity of 3.7 to 6.4 by axis. Of three sites it is on the one that is lowest at a charge of +1, by 0.02 and 0.08 eV in PBEsol. Its other charges were started only there, and on another site its levels may differ.", "VASP then ran HSE06 on three of the defect's structures and on the perfect cell, with the atoms held. Those are the states that were stable in r²SCAN or might become so, and the hybrid hasn't tested any other charge. The valence-band top is the perfect cell's highest level, moved by r²SCAN's step from its k-point to the true top, and the gap of 5.4 eV is HSE06's by our DFT code.", "Its levels in HSE06 aren't settled, since not every run finished soundly.", "Counting from the valence-band top, the study from r²SCAN+rVV10's energies, in the same gap, has (+1/0) at 3.24 eV; (0/−1) at 5.26 eV.", "These further numbers aren't settled. By HSE06's own states, at +1 and 0, (+1/0) lies 2.42 eV below the conduction-band bottom."]}, "run_times": {"this_property": ["Our DFT code, r²SCAN single point (20 atoms, 36 k-points): 10 s on 4 vCPUs (AMD EPYC).", "Our DFT code, r²SCAN single point (20 atoms, 150 k-points): 8 s on 16 vCPUs (AMD EPYC).", "Our DFT code, r²SCAN single point with band energies, 2 runs (20 atoms, 36 k-points): 7 s (bands at 46 k-points) and 9 s (bands at 93 k-points) on 16 vCPUs (AMD EPYC).", "Our DFT code, r²SCAN single point with band energies (20 atoms, 72 k-points, bands at 4 k-points): 16 s on 4 vCPUs (AMD EPYC).", "Our DFT code, HSE06 single point with band energies (20 atoms, 24 k-points, bands at 5 k-points): 71 s on 16 vCPUs (AMD EPYC).", "Our DFT code, r²SCAN DFPT Γ-point phonons, permittivity and Born charges with their ground state (20 atoms, 36 k-points, further k-points of its own for the field's response): 46 s on 16 vCPUs (AMD EPYC).", "pydefect, finite-size charge corrections, 7 runs: 2 to 3 s each on 4 vCPUs, summing to 16 s.", "Its runs, timed or not, include those on the perfect crystal, and the semilocal search for the defect's structures."]}}